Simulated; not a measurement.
{"formula": "MgZnTe2", "space_group": "P-4m2", "property": "band gap under pressure", "method": {"name": "r²SCAN+rVV10, from cells of slightly less and more volume with the shape and atoms relaxed, at 0 K", "program": "dft", "known_error": "In our tests of r²SCAN on nine mostly stiff crystals without moments, the gap's dE/d ln V was on average 1.0 eV from the measured one and its dE/dP 7 meV per GPa, though a soft crystal's error per GPa can be many times that."}, "notes": ["The slopes leave out spin–orbit coupling, which can change them.", "The remaining notes are on the crystal's structure and ground state.", "The gap in r²SCAN+rVV10 is typically 20 to 30% too narrow, by our tests.", "With spin–orbit coupling a gap in r²SCAN+rVV10 is usually too narrow, so it needn't be nearer the real one than the gap without."], "caution": "The crystal's structure or ground state is in some doubt; see the notes after the results.", "structure": {"cell": {"a": 4.409, "c": 6.319}, "sites": [["Mg", "1a", 0, 0, 0], ["Zn", "1c", 0.5, 0.5, 0.5], ["Te", "2g", 0, 0.5, 0.2651]], "relaxed_in": "r²SCAN+rVV10", "starting_structure": "a calculated one, made by putting other elements into a structure from the Materials Project or the Crystallography Open Database and relaxing it with the learned potential PET-OMat"}, "values": {"gap_slope_with_pressure_meV_per_GPa": 78.3, "gap_slope_with_log_volume_eV": -3.49, "least_direct_gap_slope_with_log_volume_eV": -3.49, "hydrostatic_bulk_modulus_GPa": 44.6}, "ground_state": {"method": "r²SCAN+rVV10", "program": "dft", "energy_above_hull_meV_per_atom": 21, "band_gap_eV": 2.11, "band_gap_with_spin_orbit_eV": 1.85, "magnetic_order": "none"}, "notes_on_the_results": {"notes": ["With 2% less and more volume (steps of 0.02 in ln V), and the shape and atoms relaxed, the pressure changes by +0.93 and −0.85 GPa, which is a bulk modulus of 44.6 GPa. Each 1% of volume changes a by 0.36% and c by 0.29%.", "The r²SCAN+rVV10 gap changes by +69 meV when squeezed and by −71 meV when stretched, so dE/d ln V is −3.49 eV and dE/dP is 78.3 meV per GPa.", "The gap stays direct, so the least direct gap has nearly the same slope.", "The remaining notes are on the crystal's structure and ground state.", "Another structure of this formula, one from Alexandria in space group I-42d, lies 6 meV per atom below the crystal."]}, "run_times": {"this_property": ["r²SCAN+rVV10 relaxation in a fixed cell, 5 runs (4 atoms, 294 k-points): from 10 s (1 step) to 16 s (3 steps) on 4 vCPUs (AMD EPYC), summing to 58 s.", "r²SCAN+rVV10 single point with band energies, 3 runs (4 atoms, 72 k-points, bands at 42 k-points): 7 s each on 4 vCPUs (AMD EPYC), summing to 21 s.", "Together these used 5.3 vCPU-minutes."]}}